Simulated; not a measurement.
{"formula": "GaAlSb2", "space_group": "I-42d", "property": "point defect", "of": {"defect": "Sb vacancy"}, "method": {"name": "HSE06 supercell at one k-point, with the atoms held where r²SCAN+rVV10 left them after a search in PBEsol, and corrected for its size", "program": "VASP 6.6.1, with our DFT code for the band gap and the permittivities, and pydefect 0.10.1 for the correction", "known_error": "Seven anion vacancies' levels were 0.5 eV from measured ones on average."}, "notes": ["Charges from +3 to −3 were calculated, in a supercell of 48 atoms whose images lie 11.5 Å apart. There, at one mean-value k-point, away from Γ, VASP relaxed 21 defect structures with PBEsol, and then, with r²SCAN+rVV10, the best at each charge that the defect held. A relaxation stops, often at its first step in the second functional, once it is predicted to gain under 4 meV more in the first or 8 meV in the second, and that gain is counted. One that runs out of steps may have up to 50 meV left. The size correction (after Kumagai and Oba) uses a static permittivity of 13.4 to 13.5 by axis.", "The remaining notes are on the crystal's structure and ground state.", "Without spin–orbit coupling, a narrow gap in r²SCAN+rVV10 of a compound of Sb, Te, Hg or Tl can be too wide as well as too narrow.", "With spin–orbit coupling a gap in r²SCAN+rVV10 is usually too narrow, so it needn't be nearer the real one than the gap without."], "caution": "Some of these results are doubtful; see the notes after them.", "structure": {"cell": {"a": 6.141, "c": 12.228}, "sites": [["Ga", "4a", 0, 0, 0], ["Al", "4b", 0, 0, 0.5], ["Sb", "8d", 0.2476, 0.25, 0.125]], "relaxed_in": "r²SCAN+rVV10", "starting_structure": "a calculated one from the Alexandria database"}, "values": {"host_band_gap_eV": 1.42, "stable_charges": [1, 0, -3], "further_charges_may_be_stable": true, "transition_levels": [{"charges": "+1/0", "above_valence_band_eV": 0.71, "below_conduction_band_eV": 0.7}, {"charges": "0/-3", "above_valence_band_eV": 0.78, "below_conduction_band_eV": 0.63}]}, "ground_state": {"method": "r²SCAN+rVV10", "program": "our DFT code", "energy_above_hull_meV_per_atom": 3, "magnetic_order": "none"}, "notes_on_the_results": {"notes": ["VASP then ran HSE06 on six of the defect's structures and on the perfect cell, with the atoms held. Those are the states that were stable in r²SCAN or might become so, and the hybrid hasn't tested any other charge. The valence-band top is the perfect cell's highest level, moved by r²SCAN's step from its k-point to the true top, and the gap of 1.4 eV is HSE06's by our DFT code. These values leave out spin–orbit coupling, which narrows the ground state's gap by 0.21 eV.", "As the Fermi level rises through the gap, the defect's charge goes from +1 to 0, then −3. (+1/0) lies 0.71 eV above the valence-band top and 0.70 eV below the conduction-band bottom. (0/−3) lies 0.78 eV above the valence-band top and 0.63 eV below the conduction-band bottom. It takes more than one electron at once, but there the charge −1 lies 0.04 eV higher and −2 lies 0.09 eV higher, so near that a negative U isn't shown.", "Counting from the valence-band top, the study from r²SCAN+rVV10's energies, in the same gap, has (+1/−1) at 0.52 eV; (−1/−3) at 0.69 eV.", "At a charge of +1, its 2 nearest Ga (at first 2.65 Å away) move about 0.45 Å outwards, and its 2 nearest Al (at first 2.66 Å away) move about 0.55 Å inwards. At a charge of 0, with one unpaired electron and 34% of the atoms' spin on one Ga, its 2 nearest Ga (at first 2.65 Å away) move by up to 0.4 Å outwards and 0.4 Å inwards, and its 2 nearest Al (at first 2.66 Å away) move by 0.5 to 0.8 Å inwards. At a charge of −3, one Al atom nearby moves 2.3 Å, into the empty site, and then has 2 Ga at 2.52 Å and 1 Al at 2.59 Å.", "At a charge of −3 it has in effect become Al on Sb's site beside a vacancy of Al. No barrier to that change was calculated, so a plain vacancy may persist, with other levels. Only the nearest neighbours are listed, so longer bonds may be left out."]}, "run_times": {"this_property": ["Our DFT code, r²SCAN single point, 2 runs (8 atoms): 7 s (36 k-points) and 7 s (200 k-points) on 4 vCPUs (AMD EPYC).", "Our DFT code, r²SCAN single point with band energies, 3 runs (8 atoms): from 7 s (75 k-points, bands at 4 k-points) to 10 s (36 k-points, bands at 49 k-points) on 4 vCPUs (AMD EPYC), summing to 25 s.", "Our DFT code, HSE06 single point with band energies (8 atoms, 75 k-points, bands at 5 k-points): 89 s on 16 vCPUs (AMD EPYC).", "Our DFT code, r²SCAN DFPT Γ-point phonons, permittivity and Born charges with their ground state (8 atoms, 5×5×5 k-mesh, 9×9×9 k-mesh for the density and further k-points of its own for the field's response): 80 s on 16 vCPUs (AMD EPYC).", "pydefect, finite-size charge corrections, 29 runs: 2 to 3 s each on 4 vCPUs (AMD EPYC), summing to 69 s.", "Its runs, timed or not, include those on the perfect crystal, and the semilocal search for the defect's structures."]}}